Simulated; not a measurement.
{"formula": "TiNbMnCo", "space_group": "P4mm", "property": "orbital make-up of the electronic states", "method": {"name": "r²SCAN, with Löwdin's projections of the states", "program": "our DFT code", "known_error": "In our tests on 61 crystals, our DFT code and VASP agreed within 0.05 eV on a centre and 1 point on a share nine times in ten, but another choice of orbitals often changes a share by 10 to 60% of itself, and typically moves a centre by 0.1 eV, or by 0.3 for an early metal's d and 0.7 for a metal's p."}, "notes": ["Our DFT code projects the states on free atoms' orbitals, made orthogonal by Löwdin's method, and our own script averages over energy, so counts and shares are approximate.", "A shell's centre is the mean energy of the middle 80% of its filled states, over all its element's atoms, and its marks are the means around their 10% and 90% points. Its count includes its share of the bonds, so a formally empty shell has one too.", "Energies are from the Fermi level, and states are counted down to −12 eV, or −17 for Ti 3d and Nb 4d. A shell may have gaps between its marks, so its centre is a mean and needn't be a level. Weight in a distant band can pull a mark far out, and the centre too.", "Densities of states are of both spins, and are converged to about 5%, except beside narrow peaks and in dips. Those at the Fermi level are averaged over about 0.1 eV, so beside a steep edge they take in its tail.", "The rest of the states lies in shells that aren't named, such as most elements' outer s, or in no orbital, as between the atoms. Most metals' empty p shells aren't projected on, so their neighbours' counts and shares take in part of that weight.", "The remaining notes are on the crystal's structure and ground state.", "r²SCAN puts the magnetic metals Cr, Fe and Co too low in energy beside many of their compounds, so one that has been made can seem unstable, most of all where that element is among its competing phases.", "r²SCAN can give a metal moments that are too large, or that the real one lacks, and can choose the wrong order."], "values": {"filled_shells": {"Ti 3d": {"electrons_per_atom": 2.9, "centre_eV": -2.07, "lower_mark_eV": -3.9, "upper_mark_eV": -0.6}, "Nb 4d": {"electrons_per_atom": 4.4, "centre_eV": -2.77, "lower_mark_eV": -4.5, "upper_mark_eV": -0.9}, "Mn 3d": {"electrons_per_atom": 6.0, "centre_eV": -1.75, "lower_mark_eV": -3.3, "upper_mark_eV": -0.8}, "Co 3d": {"electrons_per_atom": 7.8, "centre_eV": -2.56, "lower_mark_eV": -4.0, "upper_mark_eV": -1.2}}, "states_at_the_fermi_level_per_eV_per_atom": 0.67, "mean_states_per_eV_per_atom_in_ranges_from_the_fermi_level": {"−1.5 to 0 eV": 1.04, "−0.3 to 0 eV": 0.57, "0 to 0.3 eV": 0.67, "0 to 1.5 eV": 1.08}, "shares_at_the_fermi_level_percent": {"Nb 4d": 29, "Ti 3d": 23, "Mn 3d": 18, "Co 3d": 13, "the rest": 16}, "states_at_the_fermi_level_per_eV_per_atom_of_its_element": {"Ti 3d": 0.63, "Nb 4d": 0.79, "Mn 3d": 0.48, "Co 3d": 0.35}}, "structure": {"cell": {"a": 3.03, "c": 5.995}, "sites": [["Ti", "1a", 0, 0, 0], ["Nb", "1a", 0, 0, 0.4903], ["Mn", "1b", 0.5, 0.5, 0.2445], ["Co", "1b", 0.5, 0.5, 0.7528]], "relaxed_in": "r²SCAN", "starting_structure": "a calculated one from the Alexandria database"}, "ground_state": {"method": "r²SCAN", "program": "our DFT code", "energy_above_hull_meV_per_atom": 70, "magnetic_order": "ferromagnetic"}, "notes_on_the_results": {"notes": ["Within 1.5 eV of the Fermi level the density of states, per eV and atom and averaged over about 0.1 eV, is highest (2.48) at +1.35 eV. Within 1.5 eV of the Fermi level it is lowest (0.38) at +0.55 eV."]}, "run_times": {"this_property": ["Our DFT code, r²SCAN single point with density of states (4 atoms, 864 k-points, 5,324-point k-mesh for the density of states, spin-polarised): 3.2 min on 4 vCPUs (Intel Xeon)."]}}